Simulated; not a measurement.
{"reaction": "MoO(NMe2)4 → MoO(NMe2)3 + NMe2", "what": "Loss of NMe2 from tetrakis(dimethylamido)oxomolybdenum as a radical, in the gas", "ligands": {"NMe2": "dimethylamido"}, "about": "Each species is calculated as one uncharged molecule in vacuum, in its lowest form found, whatever its form in a real solid, liquid or vapour. Molecules are chosen to fill series, and some have never been made.", "series": ["Loss of X from Mo(O)X4 as a radical, in the gas"], "method": {"program": "The DFT code, in Gaussian basis sets, with all electrons and scalar relativity (X2C).", "structures": "Shapes, conformers and spins were searched with the learned potential OrbMol-v2. The lowest few of each spin were then relaxed in PBE0-D3(BJ), which also gave the harmonic vibrations. That used x2c-TZVPPall on C and H, and the energies' basis on other atoms.", "energies": "Single points on those structures, each with a search for lower electronic states, in x2c-TZVPPall (quadruple zeta from K on) with added diffuse functions, and with no counterpoise correction. Open shells are unrestricted, and so is a singlet where that lowers it. Each species has the spin that is lowest in ωB97M-V, which is the main method. ωB97M(2) is a double hybrid. Its second-order term can fail badly for a partly filled d shell, above all in the first row.", "CCSD(T)": "On restricted Hartree–Fock orbitals, in x2c-TZVPPall, plus MP2's change on going to x2c-QZVPPall with added diffuse functions. Hf to Hg instead have cc-pwCVTZ-PP and cc-pwCVQZ-PP, with core potentials. The valence is correlated, with any shells just under it, and the rest is frozen. It isn't extrapolated to a complete basis.", "thermal_terms": "An ideal gas at 1 bar, of rigid rotors with PBE0-D3(BJ)'s unscaled harmonic vibrations. The entropy of modes under about 100 cm⁻¹ is damped by Grimme's formula. Only one conformer counts, so entropies and free energies of floppy molecules are rough. All the methods share these terms, and the spin–orbit shift.", "charges_and_bond_orders": "Intrinsic charges and spin populations come from the DFT code's own form of intrinsic atomic orbitals, and bond orders are Wiberg–Mayer indices in similar orbitals.", "spin_orbit_coupling": "Its shift is that of self-consistent two-component PBE0, in a triple-zeta basis with spin–orbit core potentials on heavy atoms. A light degenerate radical has its first-order lowering instead, and a free F, Cl or Br atom has its hydride's shift plus that lowering (an atom's from the DFT code's built-in PBE atom)."}, "check_against_measurements": "This reaction counts as unchecked, as the check had too few cases like it. On 30 measured transition metals' bond enthalpies (nearly all to F, Cl or methyl, and none of them to Zr or Hf), ωB97M-V is off by a mean of 18 kJ/mol (4.8%), and passes the marks that were set beforehand.", "check_of_the_search": "Of 139 random reactions that were searched again, with 2.5 times the effort and other random starts, 0 of 263 species and 2 of 32 saddles came out over 4 kJ/mol lower. The largest fall in a barrier was 41 kJ/mol (13%). The reaction enthalpies moved by a mean of 0.1 kJ/mol (0.04%). That leaves out 1 whose repeat hadn't ended.", "doubts": ["Some of these results are doubtful; see the notes after them."], "products_less_reactants": {"enthalpy_at_298_K_kJ_per_mol": {"ωB97M-V": 119.3, "PBE0-D3(BJ)": 131.3, "r²SCAN-D4": 151.2, "ωB97M(2)": 163.5, "CCSD(T)": 161.1}, "agreement": "The 5 values agree on its sign. They span 44 kJ/mol, or 37% of ωB97M-V's.", "its_parts_kJ_per_mol": {"ωB97M-V electronic energy": 131.2, "spin–orbit shift": -0.1, "PBE0-D3(BJ) zero-point energy": -15.2, "heating to 298 K": 3.4}, "PBE0-D3(BJ)_entropy_at_298_K_J_per_mol_K": 201, "ωB97M-V_Gibbs_energy_at_1_bar_kJ_per_mol": {"298 K": 59, "500 K": 18, "700 K": -21}, "D3(BJ)_dispersion's_part_of_PBE0's_value_kJ_per_mol": 30.0}, "the_broken_bond_in_PBE0-D3(BJ)": {"ligand": "NMe2", "distances_Å": {"Mo–N": 2.02}, "bond_order": 0.81, "relaxed_force_constant_N_per_m": 265, "ligand's_intrinsic_charge_e": -0.28, "ligand's_Bader_charge_e": -0.42, "electronic_energy_to_part_the_unrelaxed_fragments_kJ_per_mol": 263, "their_relaxation_afterwards_kJ_per_mol": {"the rest": -118, "the ligand": -2}}, "ceilings_on_the_rate": {"method": "A rough ceiling, as no path was searched: the equilibrium constant, times the rate at which the two products would rejoin if every collision of hard spheres 5 Å across did so, and at most kT/h. A barrier to rejoining, a change of spin or the need to line up makes the real rate lower, perhaps by powers of ten. It's the forward rate alone, in the high-pressure limit, so a small molecule at a reactor's pressure can be far slower, and a surface far faster. The rates aren't checked against measurements, and an error of 10 kJ/mol changes one 8-fold at 300 °C. The methods share their entropies, whose error can be tenfold too, and isn't in the spread.", "200 °C": {"log10_of_the_rate_per_s": {"ωB97M-V": 7.2, "PBE0-D3(BJ)": 5.8, "r²SCAN-D4": 3.6, "ωB97M(2)": 2.3, "CCSD(T)": 2.6}, "spread_across_methods_in_powers_of_ten": 4.9, "in_ωB97M-V": {"set_by": "the products' parting", "ΔH_kJ_per_mol": 118, "log10_of_the_prefactor_of_exp(−ΔH/RT)_per_s": 20.2}}, "300 °C": {"log10_of_the_rate_per_s": {"ωB97M-V": 9.4, "PBE0-D3(BJ)": 8.3, "r²SCAN-D4": 6.5, "ωB97M(2)": 5.4, "CCSD(T)": 5.6}, "spread_across_methods_in_powers_of_ten": 4.0, "in_ωB97M-V": {"set_by": "the products' parting", "ΔH_kJ_per_mol": 117, "log10_of_the_prefactor_of_exp(−ΔH/RT)_per_s": 20.1}}, "400 °C": {"log10_of_the_rate_per_s": {"ωB97M-V": 11.0, "PBE0-D3(BJ)": 10.0, "r²SCAN-D4": 8.5, "ωB97M(2)": 7.5, "CCSD(T)": 7.7}, "spread_across_methods_in_powers_of_ten": 3.4, "in_ωB97M-V": {"set_by": "the products' parting", "ΔH_kJ_per_mol": 116, "log10_of_the_prefactor_of_exp(−ΔH/RT)_per_s": 20.0}}}, "species": [{"species": "MoO(NMe2)4", "name": "tetrakis(dimethylamido)oxomolybdenum", "formula": "C8H24MoN4O", "spin": "singlet", "starts_relaxed": {"by the learned potential": 32, "by DFT, until clearly higher": 2}, "in_PBE0-D3(BJ)": {"bonds_to_the_centre": [{"ligand": "O", "count": 1, "distances_Å": {"Mo–O": 1.684}, "bond_order": 1.78, "relaxed_force_constant_N_per_m": 730, "ligand's_intrinsic_charge_e": -0.56}, {"ligand": "NMe2", "count": 1, "distances_Å": {"Mo–N": 1.96}, "bond_order": 0.89, "relaxed_force_constant_N_per_m": 286, "ligand's_intrinsic_charge_e": -0.23}, {"ligand": "NMe2", "count": 1, "distances_Å": {"Mo–N": 1.972}, "bond_order": 0.9, "relaxed_force_constant_N_per_m": 285, "ligand's_intrinsic_charge_e": -0.25}, {"ligand": "NMe2", "count": 2, "distances_Å": {"Mo–N": 2.02}, "bond_order": 0.81, "relaxed_force_constant_N_per_m": 265, "ligand's_intrinsic_charge_e": -0.28}], "angles_degrees": {"N–Mo–N": [89, 90, 91, 93, 114, 178], "N–Mo–O": [87, 91, 117, 129]}, "centre's_charge_e": {"intrinsic": 1.58, "Bader": 2.49}, "dipole_moment_D": 2.83, "highest_filled_level_eV": -5.59, "orbital_gap_eV": 3.91, "zero_point_energy_kJ_per_mol": 869.8, "entropy_at_298_K_J_per_mol_K": 619, "strongest_harmonic_infrared_bands_[cm⁻¹,km/mol]": [[970, 242], [994, 383], [2956, 235], [2971, 390], [2981, 189]], "atoms_Å": "Mo 0.000 0.000 0.000; O 0.345 0.752 -1.467; C 2.648 -0.756 1.119; N 1.231 -0.711 1.349; C 0.821 -1.339 2.575; H 3.201 -0.253 1.923; H 2.904 -0.263 0.180; H 3.010 -1.793 1.064; H -0.260 -1.268 2.706; H 1.300 -0.872 3.448; H 1.094 -2.404 2.591; C -2.837 -0.887 -0.510; N -1.905 -0.288 0.419; C -2.621 0.464 1.425; H -2.318 -1.515 -1.228; H -3.399 -0.124 -1.067; H -3.570 -1.498 0.032; H -3.146 1.332 1.001; H -1.957 0.819 2.209; H -3.380 -0.178 1.889; C 0.366 2.058 2.328; N 0.040 1.778 0.959; C -0.435 2.971 0.304; H 0.840 1.200 2.800; H -0.520 2.329 2.924; H 1.053 2.913 2.395; H 0.253 3.809 0.479; H -0.521 2.810 -0.770; H -1.419 3.283 0.686; C 0.118 -1.929 -2.423; N 0.029 -1.753 -0.999; C -0.125 -3.020 -0.338; H 0.281 -0.971 -2.912; H 0.944 -2.607 -2.684; H -0.798 -2.381 -2.835; H -1.004 -3.564 -0.715; H 0.745 -3.670 -0.510; H -0.254 -2.897 0.735"}}, {"species": "MoO(NMe2)3", "name": "tris(dimethylamido)oxomolybdenum", "formula": "C6H18MoN3O", "spin": "doublet", "⟨S²⟩_in_ωB97M-V": 0.753, "starts_relaxed": {"by the learned potential": 32, "by DFT, until clearly higher": 1}, "in_PBE0-D3(BJ)": {"bonds_to_the_centre": [{"ligand": "O", "count": 1, "distances_Å": {"Mo–O": 1.694}, "bond_order": 1.78, "relaxed_force_constant_N_per_m": 744, "ligand's_intrinsic_charge_e": -0.64}, {"ligand": "NMe2", "count": 3, "distances_Å": {"Mo–N": 1.948}, "bond_order": 0.92, "relaxed_force_constant_N_per_m": 332, "ligand's_intrinsic_charge_e": -0.27}], "angles_degrees": {"N–Mo–N": [104, 111], "N–Mo–O": [109, 114]}, "centre's_charge_e": {"intrinsic": 1.46, "Bader": 2.25}, "centre's_intrinsic_spin_population": 0.88, "dipole_moment_D": 3.17, "highest_filled_level_eV": -4.96, "orbital_gap_eV": 3.68, "zero_point_energy_kJ_per_mol": 651.9, "entropy_at_298_K_J_per_mol_K": 541, "strongest_harmonic_infrared_bands_[cm⁻¹,km/mol]": [[567, 91], [962, 245], [989, 397], [2981, 644], [3023, 216]], "atoms_Å": "Mo 0.000 0.000 0.000; O -1.215 -0.205 -1.162; C 2.464 -0.265 -1.639; N 1.634 -0.862 -0.617; C 1.789 -2.298 -0.576; H 3.524 -0.485 -1.453; H 2.341 0.818 -1.652; H 2.218 -0.647 -2.639; H 1.162 -2.731 0.204; H 2.833 -2.568 -0.364; H 1.514 -2.766 -1.531; C -1.725 -1.064 2.186; N -0.380 -0.873 1.699; C 0.624 -1.295 2.644; H -2.454 -0.761 1.434; H -1.910 -0.481 3.099; H -1.909 -2.119 2.427; H 0.558 -0.727 3.581; H 1.624 -1.153 2.231; H 0.508 -2.358 2.896; C 1.810 2.275 0.774; N 0.526 1.855 0.272; C -0.393 2.953 0.091; H 2.480 1.421 0.878; H 1.718 2.758 1.756; H 2.283 2.999 0.096; H 0.016 3.696 -0.606; H -1.340 2.599 -0.318; H -0.599 3.467 1.040"}}, {"species": "NMe2", "name": "dimethylaminyl radical", "formula": "C2H6N", "smiles": "C[N]C", "spin": "doublet", "⟨S²⟩_in_ωB97M-V": 0.754}], "notes_on_the_results": {"doubts": ["ωB97M-V's reaction energy is 42 kJ/mol below CCSD(T)'s 173 (both electronic), so the main value is unsure."]}, "run_times": ["search over shapes, conformers and spins, with the learned potential OrbMol-v2, 3 runs (9 to 38 atoms): 11 to 381 s each on 4 vCPUs (AMD EPYC).", "PBE0-D3(BJ) relaxations and vibrations, in the DFT code, 2 runs (29 to 38 atoms): 407 to 657 s each on 16 vCPUs (AMD EPYC).", "single points in four functionals, with PBE0's charges and bond orders, in the DFT code, 2 runs (29 to 38 atoms): 187 to 335 s each on 16 vCPUs (AMD EPYC).", "PBE0-D3(BJ) relaxations and vibrations, in the DFT code (9 atoms): 16 s on 4 vCPUs (AMD EPYC).", "single points in four functionals, with PBE0's charges and bond orders, in the DFT code (9 atoms): 31 s on 4 vCPUs (AMD EPYC).", "PBE0 single points without and with spin–orbit coupling, in the DFT code (38 atoms): 22 s on 16 vCPUs (AMD EPYC).", "CCSD(T) in a triple-zeta basis, and MP2 in a quadruple-zeta one, in the DFT code, 2 runs (29 to 38 atoms): 154 to 389 s each on one H100.", "PBE0 single points without and with spin–orbit coupling, in the DFT code (29 atoms): 202 s on 8 vCPUs (AMD EPYC).", "PBE0 single points without and with spin–orbit coupling, in the DFT code (9 atoms): 23 s on 4 vCPUs (AMD EPYC).", "CCSD(T) in a triple-zeta basis, and MP2 in a quadruple-zeta one, in the DFT code (9 atoms): 28 s on 8 vCPUs (AMD EPYC).", "PBE0-D3(BJ) single points of the two unrelaxed fragments, in the DFT code (29 atoms): 17 s on 16 vCPUs (AMD EPYC)."]}